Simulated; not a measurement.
{"formula": "MoSeS", "space_group": "P6_3mc", "property": "point defect", "of": {"defect": "F on S's site"}, "method": {"name": "r²SCAN+rVV10 supercell at one k-point, searched from several starting structures in PBEsol, corrected for its size, and set against HSE06's band edges", "program": "VASP 6.6.1, with our DFT code for the band edges and the permittivity, and pydefect 0.10.1 for the correction", "known_error": "Twenty donors' levels were 0.15 eV from measured ones on average, but the seven deeper than 0.1 eV were 0.4 off and the worst 1.4; formation energies were 0.5 eV off for Schottky and Frenkel pairs, nearly all in halides, and a like calculation of neutral oxygen vacancies was 0.8 eV off."}, "notes": ["Charges from +1 to −1 were calculated, in a supercell of 54 atoms whose images lie 9.7 Å apart. There, at one mean-value k-point, away from Γ, VASP relaxed nine defect structures with PBEsol, and then, with r²SCAN+rVV10, the best at each charge that the defect held. A relaxation stops, often at its first step in the second functional, once it is predicted to gain under 4 meV more in the first or 8 meV in the second, and that gain is counted. One that runs out of steps may have up to 50 meV left. The size correction (after Kumagai and Oba) uses a static permittivity of 6.4 to 15.8 by axis.", "F₂ is taken as no richer than at 1000 K and 1 bar, and all else is at 0 K.", "Only the nearest neighbours are listed, so longer bonds may be left out."], "caution": "The crystal's structure or ground state is in some doubt; see the notes after the results.", "structure": {"cell": {"a": 3.238, "c": 12.733}, "sites": [["Mo", "2b", "1/3", "2/3", 0], ["Se", "2b", "1/3", "2/3", 0.367], ["S", "2b", "1/3", "2/3", 0.6195]], "relaxed_in": "r²SCAN+rVV10", "starting_structure": "a calculated one from the Open Quantum Materials Database"}, "values": {"host_band_gap_eV": 1.36, "stable_charges": [1, 0], "transition_levels": [{"charges": "+1/0", "above_valence_band_eV": 0.65, "below_conduction_band_eV": 0.71}], "formation_energy_with_fermi_level_at_valence_band_top_eV": {"+1": 0.82, "0": 1.47, "-1": 2.86}, "formation_energy_with_fermi_level_in_mid_gap_eV": 1.47, "growth_for_these_energies": {"favours_the_defect": "most", "chemical_potentials_from_elements_at_0_K_eV": {"F": -3.47, "S": -1.49}, "in_equilibrium_with": ["the phases into which the crystal would decompose, in its place", "elemental Mo", "solid Mo₃Se₄S₂ from our own calculations", "solid MoF₃ from the Materials Project"]}, "unpaired_electrons": {"+1": 0, "0": 1}, "capture_of_a_carrier": {"charge_before": 1, "captures": "electron", "zero_phonon_line_eV": 0.71, "relaxation_energy_eV": 0.25, "mean_phonon_energy_meV": 21, "huang_rhys_factor": 11.9, "classical_barrier_to_nonradiative_capture_eV": 0.22, "emission_peak_if_radiative_eV": 0.46, "emission_width_at_300_K_eV": 0.27}}, "ground_state": {"method": "r²SCAN+rVV10", "program": "our DFT code", "energy_above_hull_meV_per_atom": 6, "magnetic_order": "none"}, "notes_on_the_results": {"notes": ["Aligned by the mean electrostatic potential, HSE06's valence-band top lies 0.24 eV below r²SCAN+rVV10's, and its conduction-band bottom 0.19 eV above r²SCAN+rVV10's, whose gap is 0.93 eV with the supercell's settings. Unless it is said below, a deep level stays put while those edges move, so its depth changes by that edge's shift.", "No negative state was found to be stable in the gap (though the crossing (0/−1) lies only 0.03 eV inside the conduction band).", "At a charge of +1, it has 3 Mo at 2.23 Å, where S had 3 Mo at 2.41 Å, and lies 0.3 Å off the site. At a charge of 0, with one unpaired electron and 75% of the atoms' spin on one Mo, it has 2 Mo at 2.17 Å, where S had 3 Mo at 2.41 Å (of which 1 Mo is now 2.72 Å away), and lies 0.4 Å off the site.", "These energies put the crystal 6 meV per atom above its competing phases of other formulas, which is within the functional's error, so it is taken as level with them, which narrows the chemical potentials' range or fixes them.", "At a charge of +1 the defect can capture an electron from the conduction-band bottom, which frees 0.71 eV. The atoms then move, by 2.9 amu^½ Å in mass-weighted distance, and give 0.25 eV to phonons, so the emission peaks at 0.46 eV. By the forces that set off that motion, the phonons' mean energy is 21 meV, and so the Huang–Rhys factor is 12. That makes the band 0.17 eV wide at half its height in the cold, and 0.27 eV at 300 K. The two states' parabolas cross 0.22 eV up, which is the classical barrier to capture without light. Any error in HSE06's gap passes into these energies. Stiff modes rule the phonons' mean energy, so the Huang–Rhys factor is a lower bound. In our tests in GaN, this method's emission peaks were 0.15 to 0.9 eV too low.", "The remaining notes are on the crystal's structure and ground state.", "At its size, the gap in r²SCAN+rVV10 is typically 20 to 40% too narrow, by our tests, and can be under half the real one."]}, "run_times": {"this_property": ["Our DFT code, r²SCAN single point, 2 runs (6 atoms): 5 s (98 k-points) and 7 s (432 k-points) on 4 vCPUs (AMD EPYC).", "Our DFT code, r²SCAN single point with band energies, 4 runs (6 atoms): from 6 s (243 k-points, bands at 4 k-points) to 13 s (300 k-points, bands at 124 k-points) on 4 vCPUs (AMD EPYC), summing to 35 s.", "Our DFT code, HSE06 single point with band energies (6 atoms, 243 k-points, bands at 1 k-point): 30 s on 16 vCPUs (AMD EPYC).", "Our DFT code, HSE06 single point (6 atoms, 243 k-points): 23 s on 16 vCPUs (AMD EPYC).", "Our DFT code, r²SCAN DFPT Γ-point phonons, permittivity and Born charges with their ground state (6 atoms, 243 k-points, further k-points of its own for the field's response): 23 s on 16 vCPUs (AMD EPYC).", "pydefect, finite-size charge corrections, 15 runs: 2 to 4 s each on 4 vCPUs (AMD EPYC), summing to 39 s.", "Its runs, timed or not, include those on the perfect crystal, and any on an element, but not those behind its hull of competing phases."]}}